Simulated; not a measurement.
{"formula": "KCu3F9", "space_group": "Amm2", "property": "magnetic ground state among collinear orders", "method": {"name": "r²SCAN", "program": "dft", "known_error": "On oxides and halides that come out as metals without a U in our tests, it told rightly whether a magnet has a net moment or is an antiferromagnet in 25 of 44, and gave moments to 32 of 38 that have no magnetic order. Its competing phases and elements may have used any of our builds. Put on one zero, their energies agreed within 0.13 meV per atom in nine of ten, but about one magnetic run in fifty ended in another state."}, "notes": ["The moments are spins alone, and a site's is that within a sphere whose radius is about 0.4 of its atom's shortest bond.", "A label such as Cu2 counts that element's sites, in the structure's order.", "Without a U, r²SCAN can turn an insulating oxide or halide with moments into a metal.", "r²SCAN can give a metal moments that are too large, or that the real one lacks, and can choose the wrong order."], "caution": "Some of these results are doubtful; see the notes after them.", "structure": {"cell": {"a": 3.851, "b": 12.457, "c": 7.205}, "sites": [["K", "2a", 0, 0, 0], ["Cu", "2b", 0.5, 0, 0.44], ["Cu", "4e", 0.5, 0.2497, 0.6892], ["F", "2a", 0, 0, 0.4302], ["F", "4d", 0, 0.2472, 0.1886], ["F", "4e", 0.5, 0.0993, 0.2365], ["F", "4e", 0.5, 0.1023, 0.6312], ["F", "4e", 0.5, 0.2032, 0.9384]], "relaxed_in": "r²SCAN", "starting_structure": "a calculated one from the Alexandria database"}, "values": {"magnetic_order": "antiferromagnetic", "kind_of_order_is_decided_in_this_method": true, "net_moment_μB_per_formula_unit": 0.0, "site_moments_μB": {"Cu2": [1.06, -1.06], "Cu1": [1.07, -1.07], "F2": [0.14, -0.14], "F1": [0.14, -0.14], "F3": [0.16, -0.16]}, "list_of_orders": [{"order": "spins opposed in 2/3 of the Cu–Cu pairs at 3.59 Å, none at 3.84 Å and 2/3 at 6.22 Å", "energy_meV_per_magnetic_atom": -65}, {"order": "the ground state's order (spins opposed in 2/3 of the Cu–Cu pairs at 3.59 Å, none at 3.84 Å and 1/3 at 6.22 Å)", "energy_meV_per_magnetic_atom": -64}, {"order": "spins opposed in 2/3 of the Cu–Cu pairs at 3.59 Å, all at 3.84 Å and 2/3 at 6.22 Å", "energy_meV_per_magnetic_atom": -43}, {"order": "spins opposed in 1/3 of the Cu–Cu pairs at 3.59 Å, none at 3.84 Å and 2/3 at 6.22 Å", "energy_meV_per_magnetic_atom": -36}, {"order": "parallel spins", "energy_meV_per_magnetic_atom": 0}]}, "ground_state": {"method": "r²SCAN", "program": "dft", "energy_above_hull_meV_per_atom": 1}, "notes_on_the_results": {"notes": ["By their coarse meshes of k-points, the list's energies can be several meV off.", "The crystal's relaxation began in space group P6/mmm with 13 atoms in the primitive cell, and didn't keep that symmetry.", "Spins are opposed in half of the Cu1–Cu2 pairs at 3.60 Å and in all of the Cu2–Cu2 pairs at 3.60 Å. The spins form (001) layers 1.8 Å apart, two up and two down. In the usual hexagonal axes of the undistorted crystal, they are (110) layers. The pairs that F bridges at over 140° are Cu–F–Cu at 3.60 Å (140 to 146°), 2/3 opposed; and Cu–F–Cu at 3.85 Å (176 to 178°), all parallel.", "This is the lowest state found from eight collinear starts. The list's distances and energies, per Cu, are from rougher runs with fewer k-points, on the structure relaxed from parallel spins. With the two compared states relaxed and with the full k-points, this state lies 77 meV per Cu below parallel spins. The order that is lowest in the list ends 5.1 meV per Cu above this one. The list leaves out further states, from −29 up.", "By our own fit to the orders' energies, the Cu–Cu pairs at 3.59 Å favour opposed spins, yet this order has 1/3 of them parallel. So a non-collinear order, which this search leaves out, may be lower on the undistorted crystal, although this order's distortion can make up for that."]}}